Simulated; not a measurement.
{"formula": "Ba3Mg4Ag2", "space_group": "C2/m", "property": "orbital make-up of the electronic states", "method": {"name": "r²SCAN, with Löwdin's projections of the states", "program": "our DFT code", "known_error": "In our tests on 61 crystals, our DFT code and VASP agreed within 0.05 eV on a centre and 1 point on a share nine times in ten, but another choice of orbitals often changes a share by 10 to 60% of itself, and typically moves a centre by 0.1 eV, or by 0.3 for an early metal's d and 0.7 for a metal's p."}, "notes": ["Our DFT code projects the states on free atoms' orbitals, made orthogonal by Löwdin's method, and our own script averages over energy, so counts and shares are approximate.", "A shell's centre is the mean energy of the middle 80% of its filled states, over all its element's atoms, and its marks are the means around their 10% and 90% points. Its count includes its share of the bonds, so a formally empty shell has one too.", "Energies are from the Fermi level, and states are counted down to −12 eV, or −17 for Ba 5p. A shell may have gaps between its marks, so its centre is a mean and needn't be a level. Weight in a distant band can pull a mark far out, and the centre too.", "Densities of states are of both spins, and are converged to about 5%, except beside narrow peaks and in dips. Those at the Fermi level are averaged over about 0.1 eV, so beside a steep edge they take in its tail.", "The empty d shell of Ba is projected on for the shares, and not for the counts.", "The d shell of Ba is wide enough to take in part of the neighbours' states, so its weight at the Fermi level can be too high.", "These states are calculated without spin–orbit coupling, which would split Ba 5p."], "caution": "Some of these results are doubtful; see the notes after them.", "structure": {"cell": {"a": 11.9, "b": 5.351, "c": 9.763, "beta": 101.74}, "sites": [["Ba", "2a", 0, 0, 0], ["Ba", "4i", 0.3859, 0, 0.3041], ["Mg", "4i", 0.1218, 0, 0.4284], ["Mg", "4i", 0.2864, 0, 0.917], ["Ag", "4i", 0.3201, 0, 0.6477]], "relaxed_in": "r²SCAN", "starting_structure": "a calculated one from the Alexandria database"}, "values": {"filled_shells": {"Ba 5p": {"electrons_per_atom": 6.0, "centre_eV": -14.27, "lower_mark_eV": -14.5, "upper_mark_eV": -14.1}, "Ag 4d": {"electrons_per_atom": 9.9, "centre_eV": -5.02, "lower_mark_eV": -5.2, "upper_mark_eV": -4.8}}, "states_at_the_fermi_level_per_eV_per_atom": 0.91, "mean_states_per_eV_per_atom_in_ranges_from_the_fermi_level": {"−1.5 to 0 eV": 0.52, "−0.3 to 0 eV": 0.79, "0 to 0.3 eV": 0.84, "0 to 1.5 eV": 0.81}, "shares_at_the_fermi_level_percent": {"Ba 5d": 57, "Ag 4d": 1, "the rest": 42}, "states_at_the_fermi_level_per_eV_per_atom_of_its_element": {"Ba 5d": 1.56, "Ag 4d": 0.031}}, "ground_state": {"method": "r²SCAN", "program": "our DFT code", "energy_above_hull_meV_per_atom": 84, "magnetic_order": "none"}, "notes_on_the_results": {"notes": ["Within 1.5 eV of the Fermi level the density of states, per eV and atom and averaged over about 0.1 eV, is highest (1.06) at +1.10 eV. Within 1.5 eV of the Fermi level it is lowest (0.30) at −1.45 eV.", "The rest of the states lies in shells that aren't named, such as most elements' outer s, or in no orbital, as between the atoms. At the Fermi level it is so large that the named shells are a poor description. Most metals' empty p shells aren't projected on, so their neighbours' counts and shares take in part of that weight."]}, "run_times": {"this_property": ["Our DFT code, r²SCAN single point with density of states, 2 runs (9 atoms, 196 k-points, 1,372-point k-mesh for the density of states): 41 to 42 s each on 16 vCPUs (AMD EPYC).", "Of these, the runs added for the analysis of the shells (methods run: r²SCAN) used 11 vCPU-minutes.", "Of these, the runs added for the analysis of the Fermi level (methods run: r²SCAN) used 11 vCPU-minutes.", "A calculation may also rest on runs that weren't added for it."]}}